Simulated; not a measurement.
{"formula": "IrPS", "space_group": "P2_13", "property": "phonon spectrum", "method": {"name": "harmonic phonons by finite displacements in r²SCAN", "program": "The DFT code for the forces and phonopy 4.13 for the interpolation, with our own scripts for the force constants and sums", "known_error": "In our tests of r²SCAN on insulators without moments, the highest optical frequency at Γ, without any longitudinal shift, was typically 1.3% from the measured one (91 crystals) and the entropy at 298 K 1.2% (62), with nine in ten within about 6 and 4%, but one soft polar mode was 30% too low."}, "notes": ["The force constants are from frozen waves at 4 distinct wavevectors, on a superlattice that is at least 11 Å across.", "The LO–TO splitting is from Born charges and ε∞ found by perturbation theory with r²SCAN.", "The optical frequencies at Γ are without the shift of the longitudinal modes.", "The sums over the modes are given whether or not the crystal survives to each temperature, and leave out anharmonicity and thermal expansion.", "An instability between the calculated wavevectors could be missed, as could a weak one to a uniform strain.", "The Debye temperature is that of a Debye spectrum with the same mean frequency, and can lie far from the usual one, which rests on the sound waves.", "The dispersion's lines are in the reciprocal axes of the conventional cell, and run from Γ up to the wave that doubles the primitive cell. A point with * is interpolated, which is least sure for the lowest branches, and can make a real mode imaginary. At ζ = 0 the longitudinal modes have their shift for that direction.", "The values leave out spin–orbit coupling.", "The remaining notes are on the crystal's structure and ground state.", "The gap in r²SCAN is typically 20 to 30% too narrow, by our tests."], "values": {"has_imaginary_modes": false, "highest_frequency_cm-1": 492, "optical_frequencies_at_gamma_cm-1": [139, 146, 146, 146, 156, 156, 185, 185, 185, 316, 327, 327, 327, 350, 350, 352, 352, 352, 366, 366, 366, 395, 395, 406, 406, 406, 434, 446, 446, 446, 473, 473, 473], "highest_longitudinal_frequency_at_gamma_cm-1": 475, "frequencies_at_zone_boundary_cm-1": {"X": [98, 98, 101, 101, 155, 155, 165, 165, 170, 170, 176, 176, 304, 304, 310, 310, 337, 337, 341, 341, 361, 361, 367, 367, 399, 399, 405, 405, 431, 431, 463, 463, 465, 465, 477, 477], "M": [132, 132, 135, 135, 150, 150, 153, 153, 173, 173, 181, 181, 283, 283, 286, 286, 338, 338, 340, 340, 365, 365, 372, 372, 401, 401, 405, 405, 432, 432, 459, 459, 481, 481, 482, 482], "R": [148, 148, 148, 148, 149, 149, 149, 149, 188, 188, 188, 188, 259, 259, 259, 259, 344, 344, 344, 344, 382, 382, 382, 382, 405, 405, 405, 405, 440, 440, 440, 440, 492, 492, 492, 492]}, "dispersion_cm-1": {"(ζ, 0, 0)": {"ζ = 0": [0, 0, 0, 139, 146, 146, 146, 156, 156, 185, 185, 185, 316, 327, 327, 334, 350, 350, 352, 352, 355, 366, 366, 371, 395, 395, 406, 406, 416, 434, 446, 446, 455, 473, 473, 475], "ζ = 1/4*": [51, 53, 95, 135, 136, 150, 157, 159, 160, 180, 181, 184, 307, 317, 319, 322, 343, 346, 349, 350, 358, 359, 363, 366, 396, 399, 401, 407, 419, 449, 449, 458, 458, 466, 474, 477], "ζ = 1/2": [98, 98, 101, 101, 155, 155, 165, 165, 170, 170, 176, 176, 304, 304, 310, 310, 337, 337, 341, 341, 361, 361, 367, 367, 399, 399, 405, 405, 431, 431, 463, 463, 465, 465, 477, 477]}, "(ζ, ζ, 0)": {"ζ = 0": [0, 0, 0, 139, 146, 146, 146, 156, 156, 185, 185, 185, 316, 327, 327, 334, 350, 350, 352, 352, 355, 366, 366, 371, 395, 395, 406, 406, 416, 434, 446, 446, 455, 473, 473, 475], "ζ = 1/4*": [74, 90, 117, 139, 144, 146, 153, 157, 168, 176, 179, 183, 297, 306, 308, 310, 341, 342, 346, 347, 359, 361, 363, 365, 396, 398, 404, 410, 422, 445, 455, 463, 464, 472, 473, 479], "ζ = 1/2": [132, 132, 135, 135, 150, 150, 153, 153, 173, 173, 181, 181, 283, 283, 286, 286, 338, 338, 340, 340, 365, 365, 372, 372, 401, 401, 405, 405, 432, 432, 459, 459, 481, 481, 482, 482]}, "(ζ, ζ, ζ)": {"ζ = 0": [0, 0, 0, 139, 146, 146, 146, 156, 156, 185, 185, 185, 316, 327, 327, 334, 350, 350, 352, 352, 355, 366, 366, 371, 395, 395, 406, 406, 416, 434, 446, 446, 455, 473, 473, 475], "ζ = 1/4*": [101, 101, 132, 145, 145, 150, 155, 157, 161, 177, 180, 183, 287, 295, 296, 296, 340, 343, 344, 347, 359, 364, 367, 367, 398, 400, 406, 409, 424, 444, 458, 461, 471, 477, 478, 479], "ζ = 1/2": [148, 148, 148, 148, 149, 149, 149, 149, 188, 188, 188, 188, 259, 259, 259, 259, 344, 344, 344, 344, 382, 382, 382, 382, 405, 405, 405, 405, 440, 440, 440, 440, 492, 492, 492, 492]}}, "density_of_states": {"bin_width_cm-1": 25, "percent_of_modes": [0, 0, 1, 2, 3, 8, 12, 7, 0, 0, 1, 6, 4, 11, 11, 4, 8, 5, 9, 7]}, "mean_frequency_cm-1": 308, "mean_frequency_by_element_cm-1": {"Ir": 168, "P": 397, "S": 360}, "debye_temperature_of_the_mean_frequency_K": 591, "widest_gap_cm-1": 71, "branch_groups": [{"branches": 12, "range_cm-1": [0, 188], "kinetic_energy_percent": {"Ir": 91}}, {"branches": 12, "range_cm-1": [259, 382], "kinetic_energy_percent": {"S": 73, "P": 21}}, {"branches": 12, "range_cm-1": [395, 492], "kinetic_energy_percent": {"P": 74, "S": 23}}], "zero_point_energy_meV_per_atom": 57.3, "vibrational_free_energy_meV_per_atom": {"50 K": 57, "100 K": 56, "200 K": 47, "298 K": 30, "600 K": -60, "1000 K": -236}, "vibrational_entropy_J_per_K_mol_atoms": {"50 K": 0.9, "100 K": 4.2, "200 K": 12.7, "298 K": 20.2, "600 K": 35.8, "1000 K": 48.2}, "isochoric_heat_capacity_J_per_K_mol_atoms": {"50 K": 2.4, "100 K": 8.0, "200 K": 16.6, "298 K": 20.4, "600 K": 23.7, "1000 K": 24.5}, "isochoric_specific_heat_at_298_K_J_per_g_K": 0.24, "mean_on_site_force_constant_N_per_m": {"Ir": 368, "P": 300, "S": 255}, "rms_displacement_along_one_axis_at_298_K_Å": {"Ir": 0.045, "P": 0.052, "S": 0.054}, "rms_displacement_along_one_axis_at_0_K_Å": {"Ir": 0.024, "P": 0.039, "S": 0.04}}, "structure": {"cell": {"a": 5.667}, "sites": [["Ir", "4a", 0.2562, 0.2562, 0.2562], ["P", "4a", 0.8616, 0.8616, 0.8616], ["S", "4a", 0.64, 0.64, 0.64]], "relaxed_in": "r²SCAN", "starting_structure": "a calculated one from the Materials Project"}, "ground_state": {"method": "r²SCAN", "program": "dft", "energy_above_hull_meV_per_atom": 14, "magnetic_order": "none"}, "notes_on_the_results": {"notes": ["The zone's boundary is listed only where a wave doubles the cell. The softest mode there has 80% of its kinetic energy on Ir and 10% on P, and moves the atoms mostly across the wavevector. Ir moves furthest.", "The remaining notes are on the crystal's structure and ground state.", "The crystal lies 14 meV per atom above another structure of this formula, one built by analogy with a form of IrSbS, in space group Pca2_1."]}, "run_times": {"this_property": ["r²SCAN single point, 7 runs (12 atoms, 128 k-points): 11 to 23 s each on 4 vCPUs (AMD EPYC), summing to 2.3 min.", "r²SCAN single point, 22 runs (24 atoms): from 14 s (64 k-points) to 18 s (4×4×4 k-mesh) on 16 vCPUs, summing to 5.6 min.", "r²SCAN DFPT permittivity and Born charges with their ground state (12 atoms, 5×5×5 k-mesh, further k-points of its own for the field's response): 12 s on 16 vCPUs (AMD EPYC).", "phonopy, phonon spectrum and thermal properties from given force constants (12 atoms): 2 s on 4 vCPUs (Intel Xeon).", "phonopy, phonon density of states from given force constants (12 atoms): 2 s on 4 vCPUs (AMD EPYC).", "phonopy, phonon dispersion from given force constants (12 atoms): 1 s on 4 vCPUs (Intel Xeon).", "Together these used 1.7 vCPU-hours."]}}